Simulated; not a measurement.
{"formula": "TaNbCu2Al2", "space_group": "Amm2", "property": "plasma frequency and Fermi velocity", "method": {"name": "r²SCAN", "program": "The DFT code and BoltzTraP2 26.3.1", "known_error": "In our tests on 28 metals, its plasma frequencies missed the measured ones by 13% in the median and were mostly too high, most of all in the magnets Fe and FeSn, at 1.7 and 2.6 times the measured."}, "notes": ["BoltzTraP2 interpolated the bands from 545 irreducible k-points. The sums over the Fermi surface are at 300 K, without spin–orbit coupling. The plasma frequency is Drude's, unscreened. All electrons are taken to have one mean free path λ, which isn't calculated. Correlations that make electrons heavier are left out."], "structure": {"cell": {"a": 8.035, "b": 5.048, "c": 8.544}, "sites": [["Ta", "4c", 0.3115, 0, 0], ["Nb", "4c", 0.1831, 0, 0.3268], ["Cu", "2a", 0, 0, 0.8348], ["Cu", "2b", 0.5, 0, 0.5029], ["Cu", "4d", 0, 0.2391, 0.0747], ["Al", "4c", 0.2368, 0, 0.6587], ["Al", "4e", 0.5, 0.2419, 0.2578]], "relaxed_in": "r²SCAN", "starting_structure": "a calculated one, made by putting other elements into a structure from the Materials Project or the Crystallography Open Database and relaxing it with the learned potential PET-OMat"}, "values": {"plasma_frequency_eV": 2.28, "rms_fermi_velocity_1e5_m_per_s": 2.49, "resistivity_times_mean_free_path_1e-16_ohm_m2": 27.7, "lowest_plasma_frequency_eV": 1.93, "highest_plasma_frequency_eV": 2.84, "resistivity_times_mean_free_path_along_best_axis_1e-16_ohm_m2": 19.6, "resistivity_times_mean_free_path_along_worst_axis_1e-16_ohm_m2": 36.6}, "ground_state": {"method": "r²SCAN", "program": "dft", "energy_above_hull_meV_per_atom": 37, "magnetic_order": "none"}, "notes_on_the_results": {"notes": ["The plasma frequency is 2.84 eV along a, 1.96 along b and 1.93 along c, with a root mean square of 2.28. On their own k-mesh, these sums have 0.47 states per eV and atom at the Fermi level.", "The resistivity times λ is 19.6 × 10⁻¹⁶ Ω m² along a, 33.4 along b and 36.6 along c, with a harmonic mean of 27.7."]}, "run_times": {"this_property": ["r²SCAN single point with band energies, 5 runs (12 atoms, 288 k-points): from 13 s (bands at 93 k-points) to 38 s (bands at 545 k-points) on 16 vCPUs (AMD EPYC), summing to 2.0 min.", "BoltzTraP2, band interpolation and Boltzmann transport, 3 runs (12 atoms, 8 bands): from 4 s (93 irreducible k-points) to 5 s (545 irreducible k-points) on 4 vCPUs (AMD EPYC), summing to 13 s.", "Together these used 33 vCPU-minutes."]}}